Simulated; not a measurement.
{"formula": "Zn3Se2S", "space_group": "Cc", "property": "phonon spectrum", "method": {"name": "harmonic phonons by finite displacements in r²SCAN", "program": "The DFT code for the forces and phonopy 4.13 for the dynamical matrices, with our own scripts for the force constants, their interpolation and the sums", "known_error": "In our tests of r²SCAN on insulators without moments, the highest optical frequency at Γ, without any longitudinal shift, was typically 1.3% from the measured one (91 crystals) and the entropy at 298 K 1.2% (62), with nine in ten within about 6 and 4%, but one soft polar mode was 30% too low. Those tests had phonopy's usual interpolation, and not this one, which hasn't been tested against measurement. It's least sure for the softest sound waves, which it can make too stiff or too soft, and so for the displacements, above all in layers, chains or molecules."}, "notes": ["The force constants are from frozen waves at 6 distinct wavevectors, on a superlattice that is at least 13 Å across.", "The LO–TO splitting is from Born charges and ε∞ found by perturbation theory with r²SCAN.", "The optical frequencies at Γ are without the shift of the longitudinal modes.", "The sums over the modes are given whether or not the crystal survives to each temperature, and leave out anharmonicity and thermal expansion.", "An instability between the calculated wavevectors could be missed, as could a weak one to a uniform strain.", "The Debye temperature is that of a Debye spectrum with the same mean frequency, and can lie far from the usual one, which rests on the sound waves.", "Wavevectors q are in the reciprocal axes of the conventional cell. After ≡ comes the shortest equivalent one.", "The remaining notes are on the crystal's structure and ground state.", "The gap in r²SCAN is typically 20 to 30% too narrow, by our tests."], "structure": {"cell": {"a": 6.825, "b": 11.823, "c": 6.822, "beta": 109.44}, "sites": [["Zn", "4a", 0, 0.0775, 0], ["Zn", "4a", 0.0034, 0.2432, 0.513], ["Zn", "4a", 0.0186, 0.4165, 0.0135], ["Se", "4a", 0.3817, 0.084, 0.1335], ["Se", "4a", 0.3826, 0.2521, 0.6334], ["S", "4a", 0.3823, 0.4187, 0.1342]], "relaxed_in": "r²SCAN", "starting_structure": "a calculated one from the Alexandria database"}, "values": {"has_imaginary_modes": false, "highest_frequency_cm-1": 323, "optical_frequencies_at_gamma_cm-1": [60, 60, 73, 77, 83, 85, 101, 102, 104, 107, 172, 173, 177, 179, 181, 200, 202, 203, 204, 207, 208, 210, 213, 214, 218, 220, 222, 283, 292, 299, 299, 306, 308], "highest_longitudinal_frequency_at_gamma_cm-1": 323, "frequencies_at_zone_boundary_cm-1": {"q = (0, 0, 1/2)": [48, 48, 48, 48, 75, 75, 82, 82, 102, 102, 105, 105, 123, 123, 172, 172, 178, 178, 201, 201, 204, 204, 210, 210, 212, 212, 218, 218, 230, 230, 296, 296, 302, 302, 310, 310], "q = (1, 0, 0) ≡ (0, 1, 0)": [49, 52, 60, 60, 72, 73, 77, 78, 82, 86, 102, 103, 116, 122, 172, 175, 182, 202, 204, 205, 206, 208, 208, 209, 210, 215, 215, 220, 225, 233, 284, 296, 298, 302, 310, 314], "q = (1/2, 1/2, 0)": [54, 59, 68, 70, 73, 76, 81, 83, 94, 95, 100, 102, 119, 129, 167, 168, 170, 171, 205, 206, 208, 208, 210, 210, 213, 215, 218, 221, 225, 238, 285, 295, 302, 306, 309, 317], "q = (1/2, 1/2, 1/2)": [59, 60, 64, 66, 70, 72, 77, 78, 80, 82, 92, 94, 132, 138, 157, 160, 182, 202, 206, 207, 207, 209, 210, 211, 212, 214, 218, 222, 223, 232, 293, 294, 296, 302, 306, 315], "q = (1, 0, 1/2) ≡ (0, 1, 1/2)": [68, 68, 71, 71, 77, 77, 81, 81, 85, 85, 96, 96, 143, 143, 151, 151, 170, 170, 206, 206, 210, 210, 211, 211, 213, 213, 222, 222, 231, 231, 293, 293, 302, 302, 312, 312]}, "dispersion_cm-1": {"(ζ, 0, 0)": {"ζ = 0": [0, 0, 0, 60, 60, 73, 77, 83, 85, 101, 102, 104, 107, 172, 173, 177, 179, 181, 201, 202, 204, 204, 208, 208, 213, 214, 218, 218, 222, 237, 283, 292, 299, 306, 308, 322], "ζ = 1/2*": [47, 50, 70, 71, 75, 79, 80, 82, 85, 96, 104, 104, 120, 147, 147, 168, 175, 177, 203, 205, 208, 208, 209, 211, 213, 216, 219, 222, 226, 235, 285, 296, 303, 305, 311, 314], "ζ = 1": [49, 52, 60, 60, 72, 73, 77, 78, 82, 86, 102, 103, 116, 122, 172, 175, 182, 202, 204, 205, 206, 208, 208, 209, 210, 215, 215, 220, 225, 233, 284, 296, 298, 302, 310, 314]}, "(0, ζ, 0)": {"ζ = 0": [0, 0, 0, 60, 60, 73, 77, 83, 85, 101, 102, 104, 107, 172, 173, 178, 179, 181, 199, 202, 203, 205, 207, 210, 212, 213, 217, 220, 222, 238, 283, 296, 299, 304, 306, 322], "ζ = 1/2*": [28, 44, 63, 65, 69, 70, 78, 79, 81, 88, 93, 97, 103, 155, 173, 176, 185, 194, 197, 204, 206, 207, 209, 210, 212, 214, 216, 220, 222, 235, 283, 296, 298, 303, 307, 319], "ζ = 1": [49, 52, 60, 60, 72, 73, 77, 78, 82, 86, 102, 103, 116, 122, 172, 175, 182, 202, 204, 205, 206, 208, 208, 209, 210, 215, 215, 220, 225, 233, 284, 296, 298, 302, 310, 314]}, "(0, 0, ζ)": {"ζ = 0": [0, 0, 0, 60, 60, 73, 77, 83, 85, 101, 102, 104, 107, 172, 173, 177, 179, 181, 200, 202, 204, 204, 208, 209, 213, 214, 218, 220, 222, 233, 292, 299, 299, 302, 308, 314], "ζ = 1/4*": [28, 28, 58, 58, 65, 76, 76, 83, 84, 101, 102, 104, 106, 162, 173, 173, 178, 179, 200, 202, 204, 204, 208, 210, 213, 214, 217, 220, 224, 232, 293, 298, 300, 301, 308, 312], "ζ = 1/2": [48, 48, 48, 48, 75, 75, 82, 82, 102, 102, 105, 105, 123, 123, 172, 172, 178, 178, 201, 201, 204, 204, 210, 210, 212, 212, 218, 218, 230, 230, 296, 296, 302, 302, 310, 310]}}, "density_of_states": {"bin_width_cm-1": 20, "percent_of_modes": [0, 1, 4, 15, 12, 3, 2, 3, 8, 3, 25, 8, 0, 0, 7, 10, 0]}, "mean_frequency_cm-1": 173, "mean_frequency_by_element_cm-1": {"Zn": 148, "Se": 164, "S": 269}, "debye_temperature_of_the_mean_frequency_K": 333, "widest_gap_cm-1": 45, "branch_groups": [{"branches": 30, "range_cm-1": [0, 238], "kinetic_energy_percent": {"Zn": 57, "Se": 40}}, {"branches": 6, "range_cm-1": [283, 323], "kinetic_energy_percent": {"S": 83, "Zn": 15}}], "zero_point_energy_meV_per_atom": 32.3, "vibrational_free_energy_meV_per_atom": {"50 K": 32, "100 K": 28, "200 K": 8, "298 K": -22, "600 K": -156, "1000 K": -394}, "vibrational_entropy_J_per_K_mol_atoms": {"50 K": 4.0, "100 K": 11.7, "200 K": 24.7, "298 K": 33.7, "600 K": 50.5, "1000 K": 63.1}, "isochoric_heat_capacity_J_per_K_mol_atoms": {"50 K": 7.4, "100 K": 15.3, "200 K": 21.5, "298 K": 23.3, "600 K": 24.5, "1000 K": 24.8}, "isochoric_specific_heat_at_298_K_J_per_g_K": 0.362, "mean_on_site_force_constant_N_per_m": {"Zn": 103, "Se": 145, "S": 148}, "rms_displacement_along_one_axis_at_298_K_Å": {"Zn": 0.108, "Se": 0.093, "S": 0.092}, "rms_displacement_along_one_axis_at_0_K_Å": {"Zn": 0.048, "Se": 0.041, "S": 0.049}, "rms_displacement_by_axis_at_298_K_Å": {"Zn": {"a": 0.108, "b": 0.107, "c": 0.108}, "Se": {"a": 0.093, "b": 0.092, "c": 0.093}, "S": {"a": 0.092, "b": 0.092, "c": 0.092}}}, "ground_state": {"method": "r²SCAN", "program": "dft", "energy_above_hull_meV_per_atom": 5, "magnetic_order": "none"}, "notes_on_the_results": {"notes": ["For the interpolation, each force constant, apart from the dipoles' part, which is summed by Ewald's method, is shared among its pair's periodic images, with weights that fall as the seventh power of their distance, and the shares are then adjusted to meet Born and Huang's conditions of rotational invariance and zero stress. That leaves the modes at the superlattice's own wavevectors as they were calculated.", "The zone's boundary is listed only where a wave doubles the cell. The softest mode there has 55% of its kinetic energy on Zn and 39% on Se. Zn moves furthest.", "The dispersion's lines are in the reciprocal axes of the conventional cell, and run from Γ up to the wave that doubles the primitive cell. A point with * is interpolated, which is least sure for the lowest branches, and can make a real mode imaginary, or an imaginary one real. At ζ = 0 the longitudinal modes have their shift for that direction."]}, "run_times": {"this_property": ["r²SCAN single point (12 atoms, 128 k-points): 55 s on 4 vCPUs (AMD EPYC).", "r²SCAN single point, 162 runs: from 11 s (12 atoms, 128 k-points) to 52 s (24 atoms, 64 k-points) on 16 vCPUs (AMD EPYC), summing to 84 min.", "r²SCAN DFPT permittivity and Born charges with their ground state (12 atoms, 4×4×4 k-mesh, 6×6×6 k-mesh for the density and further k-points of its own for the field's response): 1.8 min on 16 vCPUs (AMD EPYC).", "phonopy, phonon spectrum and thermal properties from given force constants (12 atoms): 9 s on 4 vCPUs (Intel Xeon).", "phonopy, phonon spectrum and thermal properties from given force constants (12 atoms): 17 s on 1 vCPU (Intel Xeon).", "phonopy, phonon density of states from given force constants (12 atoms): 6 s on 1 vCPU (Intel Xeon).", "phonopy, phonon dispersion from given force constants (12 atoms): 1 s on 1 vCPU (Intel Xeon).", "Together these used 23 vCPU-hours."]}}